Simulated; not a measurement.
{"formula": "CaGa2S4", "space_group": "Fddd", "property": "surface energy and band edges", "of": {"face": "(0 0 1)", "terminations": ["half a plane of Ca, with S at 0.81 Å beneath it as cut", "half a plane of Ca, with S at 0.81 Å beneath it as cut"]}, "method": {"name": "r²SCAN on a slab, with HSE06 for the band edges that are marked so", "program": "dft", "known_error": "In our tests on ten faces, ionisation energies were on average 0.4 eV off in HSE06 and 0.8 in r²SCAN, and up to 1.1 and 1.7 too low (MgO), and seven faces' affinities 0.3 and 0.4 eV off on average, and up to 0.9 and 1.2; the surface energy is untested."}, "notes": ["The cut leaves half of one plane on each side, and a face that ends in a whole plane can have very different values.", "The cut breaks 13.1 Ca–S (3.00 to 3.07 Å) bonds per nm², for the two new faces together.", "The slab's two sides end in the same planes, but their atoms may lie differently, so its energy and stress are their means, and any pair of numbers has one for each.", "The slab is bare and stoichiometric. A learned potential (PET-OMat) chose its cut and starting positions, from which r²SCAN relaxed it, with its middle held. A reconstruction may have been missed.", "The remaining notes are on the crystal's structure and ground state.", "The gap in r²SCAN is typically 20 to 30% too narrow, by our tests."], "values": {"mean_surface_energy_J_per_m2": 0.47, "ionisation_energy_eV": [5.09, 5.09], "electron_affinity_eV": [1.87, 1.88], "ionisation_energy_hse06_eV": [5.46, 5.47], "electron_affinity_hse06_eV": [1.51, 1.52], "mean_tensile_surface_stress_averaged_over_directions_N_per_m": -0.5, "outer_atoms_move_out_from_slab_middle_A": [{"Ca": -0.66}, {"Ca": -0.67}]}, "structure": {"origin_choice": 2, "cell": {"a": 12.15, "b": 20.129, "c": 20.23}, "sites": [["Ca", "8a", 0.125, 0.125, 0.125], ["Ca", "8b", 0.125, 0.125, 0.625], ["Ca", "16g", 0.125, 0.125, 0.3728], ["Ga", "32h", 0.0861, 0.3043, 0.2498], ["Ga", "32h", 0.1243, 0.2617, 0.7507], ["S", "32h", 0.0008, 0.3439, 0.4986], ["S", "32h", 0.0015, 0.2502, 0.6653], ["S", "32h", 0.0014, 0.0002, 0.9147], ["S", "32h", 0.0158, 0.0814, 0.7512]], "relaxed_in": "r²SCAN", "starting_structure": "a calculated one from the Materials Project", "slab": {"atoms": 168, "thickness_A": 30.3, "surface_cell": {"a": 11.76, "b": 11.76, "gamma": 117.8}}}, "ground_state": {"method": "r²SCAN", "program": "dft", "energy_above_hull_meV_per_atom": 0, "magnetic_order": "none"}, "notes_on_the_results": {"notes": ["Another cut of this face gives 0.52 J/m², as the mean of its two sides.", "Another cut of this face gives 0.53 J/m², as the mean of its two sides."]}, "run_times": {"this_property": ["The learned potential PET-OMat, first guess at the structure, which DFT may not use (56 atoms): 8 s on 4 vCPUs (AMD EPYC).", "The learned potential PET-OMat, screening and relaxations of candidate slabs, 4 runs: from 68 s (at most 128 atoms, 1 face) to 7.1 min (at most 200 atoms, 4 faces) on 16 vCPUs (AMD EPYC), summing to 16 min.", "r²SCAN single point, 26 runs: from 14 s (56 atoms, 12 k-points) to 22 min (168 atoms, 25 k-points, cell with vacuum) on 16 vCPUs, summing to 69 min.", "r²SCAN relaxation in a fixed cell, 10 runs (4 k-points, cell with vacuum): from 1.9 min (112 atoms, 5 steps) to 6.4 min (168 atoms, 5 steps) on 16 vCPUs (Intel Xeon), summing to 34 min.", "r²SCAN single point with band energies, 6 runs: from 16 s (56 atoms, 9 k-points, bands at 1 k-point) to 15 min (168 atoms, 4 k-points, bands at 14 k-points, cell with vacuum) on 16 vCPUs (Intel Xeon), summing to 61 min.", "r²SCAN single point with band energies (56 atoms, 4 k-points, bands at 1 k-point): 35 s on 4 vCPUs (Intel Xeon).", "HSE06 single point with band energies (56 atoms, 4 k-points, bands at 4 k-points): 89 s on 32 vCPUs (Intel Xeon).", "HSE06 single point, 5 runs (112 atoms, cell with vacuum): from 5.4 min (1 k-point) to 16 min (4 k-points) on 16 vCPUs, summing to 59 min.", "Together these used 65 vCPU-hours.", "These runs were for 6 cuts of its faces together."]}}